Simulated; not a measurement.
{"formula": "ScFe3C", "space_group": "Pm-3m", "property": "magnetic ordering temperature, exchange couplings and magnons", "method": {"name": "r²SCAN linear response, with a classical Monte Carlo", "program": "The DFT code and UppASD 6.0.2"}, "notes": ["The spins are turned slightly, with all the electrons free to relax, and the energy is mapped on E = −Σ J e·e over pairs of unit vectors, so a positive J favours parallel spins.", "The model leaves out anisotropy, which can hold a collinear order against a small gain.", "The Curie–Weiss temperature is much rougher than an ordering temperature, and can have the wrong sign where couplings compete.", "A coupling's neighbours are the number of such pairs that an atom of its first site has, on average.", "The remaining notes are on the crystal's structure and ground state.", "r²SCAN puts the magnetic metals Cr, Fe and Co too low in energy beside many of their compounds, so one that has been made can seem unstable, most of all where that element is among its competing phases.", "A non-collinear magnetic order, of which none was calculated, may be lower.", "r²SCAN can give a metal moments that are too large, or that the real one lacks, and can choose the wrong order."], "caution": "Some of these results are doubtful; see the notes after them.", "values": {"neel_temperature_K": null, "mean_field_temperature_K": null, "curie_weiss_temperature_K": 580, "model_keeps_the_order": false, "magnon_bandwidth_meV": null, "mean_spins_with_what_they_induce_μB": {"Fe": 1.62}, "chief_couplings": [{"pair": "Fe–Fe", "distance_Å": 2.77, "neighbours": 4, "spins": "parallel", "J_meV": 19.5}, {"pair": "Fe–Fe", "distance_Å": 2.77, "neighbours": 4, "spins": "opposed", "J_meV": -15.4}, {"pair": "Fe–Fe", "distance_Å": 3.91, "neighbours": 4, "spins": "opposed", "J_meV": 13.4}, {"pair": "Fe–Fe", "distance_Å": 3.91, "neighbours": 2, "spins": "opposed", "J_meV": -1.5}, {"pair": "Fe–Fe", "distance_Å": 4.79, "neighbours": 4, "spins": "parallel", "J_meV": -2.1}, {"pair": "Fe–Fe", "distance_Å": 4.79, "neighbours": 4, "spins": "parallel", "J_meV": -1.3}, {"pair": "Fe–Fe", "distance_Å": 4.79, "neighbours": 8, "spins": "opposed", "J_meV": 1.2}, {"pair": "Fe–Fe", "distance_Å": 5.54, "neighbours": 12, "spins": "parallel", "J_meV": {"from": -3.9, "to": 11.2}}, {"pair": "Fe–Fe", "distance_Å": 6.19, "neighbours": 8, "spins": "opposed", "J_meV": 6.7}, {"pair": "Fe–Fe", "distance_Å": 6.19, "neighbours": 8, "spins": "parallel", "J_meV": -0.1}, {"pair": "Fe–Fe", "distance_Å": 7.32, "neighbours": 32, "spins": "half opposed", "J_meV": {"from": 1.1, "to": 1.9}}, {"pair": "Fe–Fe", "distance_Å": 7.83, "neighbours": 2, "spins": "parallel", "J_meV": 6.7}, {"pair": "Fe–Fe", "distance_Å": 7.83, "neighbours": 4, "spins": "parallel", "J_meV": -1.9}]}, "structure": {"cell": {"a": 3.915}, "sites": [["Sc", "1a", 0, 0, 0], ["Fe", "3c", 0, 0.5, 0.5], ["C", "1b", 0.5, 0.5, 0.5]], "relaxed_in": "r²SCAN", "starting_structure": "a calculated one from the Alexandria database"}, "ground_state": {"method": "r²SCAN", "program": "dft", "energy_above_hull_meV_per_atom": 243, "magnetic_order": "antiferromagnetic", "kind_of_order_is_decided_in_this_method": false}, "notes_on_the_results": {"notes": ["With all its spins parallel, the crystal lies 20 meV per spin above this order in r²SCAN, which is far more than in the model. So its spins don't follow the model, and none of these values can be relied on.", "In this calculation it is a metal.", "All of one atom's couplings add up to: Fe +72.7 meV. In such a sum each counts as positive where it favours this order. The model fades them out between 12 and 24 Å, and each sum is of the faded ones, though the chief couplings are given whole. Pairs that the crystal's symmetry relates have different couplings in this order, which no Heisenberg model on a rigid lattice would give. One cause may be that the order strains the cell, so that the pairs' lengths differ from those listed by up to 0.15 Å. The couplings are therefore averaged, and then add up to: Fe +16.1 meV. In the model, parallel spins lie 67 meV per spin below this order, with the structure held.", "Cooled in UppASD, the model ends in another collinear order, 67 meV per spin below this order. That gain is 89.3% of the cooled state's energy. In that state the Fe–Fe pairs at 3.91 Å that are opposed in this order have a mean cosine of +1.00, and the Fe–Fe pairs at 6.19 Å that are opposed in this order have a mean cosine of +1.00. That is for the averaged couplings. With those that were calculated, a small turn lowers this order's energy markedly, so a canted state or another order may lie lower.", "In a classical Monte Carlo (UppASD) the cooled state orders at 483 K, against 580 K in mean field. Since that state isn't the collinear order that was calculated, neither of its temperatures is given as a value. Couplings from small turns may not hold so far from the calculated order, so they suggest only that turning some spins would lower it.", "The response is on a k-mesh of 729 points, with a smearing of 0.1 eV.", "A metal's distant couplings converge slowly. In our test on 142 metals of up to 16 atoms, by the force theorem, a k-mesh 1.5 times as fine, with the couplings faded out by 36 Å, changed the mean-field temperature by a median 1%. It changed those stiffnesses and magnon speeds that we would give as values by a median 3%, and one in ten by over 14%, and it reversed the order's stability against small turns in 9 of the metals.", "The remaining notes are on the crystal's structure and ground state.", "The magnetic order is undecided, since the lowest states are too close to rank with confidence.", "In its magnetic order, a distortion strains the crystal by up to 2.5%, which is averaged out in the structure that is given."]}, "run_times": {"this_property": ["r²SCAN single point (10 atoms, 5×5×5 k-mesh, spin-polarised, light settings): 6 s on 4 vCPUs (AMD EPYC).", "r²SCAN single point with exchange couplings (10 atoms, 9×9×9 k-mesh, spin-polarised): 51 min on 8 vCPUs (Intel Xeon).", "UppASD, classical Heisenberg Monte Carlo temperature scan with the model's ground state (6 spins and 8,712 couplings per cell, supercells of some thousands of spins): 16 min on 4 vCPUs (Intel Xeon).", "Together these used 7.9 vCPU-hours."]}}